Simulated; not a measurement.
{"formula": "Sc3FeCo8", "space_group": "R3m", "property": "Bader charges", "method": {"name": "r²SCAN, with Bader's analysis of the density", "program": "our DFT code", "known_error": "In our tests on over 100 crystals, our DFT code's and VASP's mean charges of an element differed by 0.01 e in the median, and by about 0.3 e at most, in perchlorates, where our DFT code's match a calculation with all the electrons."}, "notes": ["Sites are numbered by element in the order of the structure's list, and are given only where an element's atoms differ by 0.05 e or more.", "A Bader charge is not an oxidation state: in a salt it's usually smaller, and in an alloy it also counts how the atoms share the space.", "Our own script averages the atoms' charges, and gives any maximum of the density on a bond between two like atoms of a non-metal or metalloid to those atoms.", "Electrons between the atoms, as in an electride, count as an atom's unless the density has a maximum there.", "The remaining notes are on the crystal's structure and ground state.", "r²SCAN puts the magnetic metals Cr, Fe and Co too low in energy beside many of their compounds, so one that has been made can seem unstable, most of all where that element is among its competing phases.", "r²SCAN can give a metal moments that are too large, or that the real one lacks, and can choose the wrong order."], "structure": {"cell": {"a": 4.81, "c": 23.617}, "sites": [["Sc", "3a", 0, 0, 0], ["Sc", "3a", 0, 0, 0.1279], ["Sc", "3a", 0, 0, 0.5077], ["Fe", "3a", 0, 0, 0.6291], ["Co", "3a", 0, 0, 0.3152], ["Co", "3a", 0, 0, 0.8154], ["Co", "9b", 0.1657, 0.8343, 0.9005], ["Co", "9b", 0.1681, 0.8319, 0.3973]], "relaxed_in": "r²SCAN", "starting_structure": "a calculated one from the Alexandria database"}, "values": {"mean_charges_e": {"Sc": 1.49, "Fe": 0.17, "Co": -0.58}, "charges_of_unlike_sites_e": {"Co1": -0.44, "Co2": -0.73, "Co3": -0.55, "Co4": -0.61}, "mean_basin_volumes_Å3": {"Sc": 10.4, "Fe": 13.8, "Co": 14.1}}, "ground_state": {"method": "r²SCAN", "program": "our DFT code", "energy_above_hull_meV_per_atom": 40, "magnetic_order": "ferromagnetic"}, "run_times": {"this_property": ["Our DFT code, r²SCAN single point with Bader charges (12 atoms, 500 k-points, spin-polarised): 53 s on 16 vCPUs (AMD EPYC)."]}}